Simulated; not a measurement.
{"formula": "Cs2NiF6", "space_group": "Fm-3m", "property": "band gap under pressure", "method": {"name": "r²SCAN+U (U = 2.4 eV on Ni), from cells of slightly less and more volume with the shape and atoms relaxed, at 0 K", "program": "dft", "known_error": "In our tests of r²SCAN on nine mostly stiff crystals without moments, the gap's dE/d ln V was on average 1.0 eV from the measured one and its dE/dP 7 meV per GPa, though a soft crystal's error per GPa can be many times that."}, "notes": ["The remaining notes are on the crystal's structure and ground state.", "In a compound of low-spin Fe, Co or Ni without moments, the gap in r²SCAN+U can be too wide as well as too narrow."], "caution": "Some of these results are doubtful; see the notes after them.", "values": {"gap_slope_with_pressure_meV_per_GPa": -78.4, "gap_slope_with_log_volume_eV": 1.54, "least_direct_gap_slope_with_log_volume_eV": 0.34, "hydrostatic_bulk_modulus_GPa": 19.6}, "structure": {"cell": {"a": 8.896}, "sites": [["Cs", "8c", 0.25, 0.25, 0.25], ["Ni", "4a", 0, 0, 0], ["F", "24e", 0.2003, 0, 0]], "relaxed_in": "r²SCAN+U (U = 2.4 eV on Ni)", "starting_structure": "a calculated one from the Materials Project"}, "ground_state": {"method": "r²SCAN+U", "program": "dft", "energy_above_hull_meV_per_atom": 0, "band_gap_eV": 2.96, "magnetic_order": "none"}, "notes_on_the_results": {"notes": ["With 2% less and more volume (steps of 0.02 in ln V), and the shape and atoms relaxed, the pressure changes by +0.42 and −0.37 GPa, which is a bulk modulus of 19.6 GPa.", "The r²SCAN+U gap changes by −32 meV when squeezed and by +29 meV when stretched, so dE/d ln V is 1.54 eV and dE/dP is −78.4 meV per GPa.", "The least direct gap changes by −8 meV when squeezed and by +5 meV when stretched, so its dE/d ln V is 0.34 eV and its dE/dP is −17.6 meV per GPa.", "A slope of under 1 eV in the volume is within the method's error, so even its sign is unsure."]}, "run_times": {"this_property": ["r²SCAN+U relaxation in a fixed cell, 3 runs (9 atoms, 6×6×6 k-mesh): from 11 s (1 step) to 15 s (3 steps) on 4 vCPUs (AMD EPYC), summing to 41 s.", "r²SCAN+U single point with band energies, 3 runs (9 atoms, 6×6×6 k-mesh, bands at 22 k-points): 7 to 11 s each on 4 vCPUs (AMD EPYC), summing to 27 s.", "Together these used 4.5 vCPU-minutes."]}}